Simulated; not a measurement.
{"formula": "SrSn2Te3", "space_group": "Pmc2_1", "property": "refractive index and optical absorption", "method": {"name": "r²SCAN+rVV10 by independent particles, moved to HSE06's gap, without excitons, local fields, phonons or spin–orbit coupling", "program": "dft", "known_error": "In our tests on 54 crystals with direct gaps over 1.2 eV, it missed the refractive index measured below the gap by 3% on average, while Abbe numbers were about a quarter too high, and absorption near the edge was often only half the measured."}, "notes": ["If p, d or f levels of Te form a band edge, spin–orbit coupling mixes them, which can brighten a weak or forbidden transition, though not one that parity forbids, and can shrink the spread between polarisations.", "Coordinates of k are in the reciprocal axes of the conventional cell.", "The remaining notes are on the crystal's structure and ground state.", "Without spin–orbit coupling, a narrow gap in r²SCAN+rVV10 of a compound of Sb, Te, Hg or Tl can be too wide as well as too narrow."], "caution": "Some of these results are doubtful; see the notes after them.", "values": {"refractive_index_at_long_wavelengths": 3.8, "electronic_permittivity": 14.4, "refractive_index_at_589_nm": 4.66, "refractive_index_at_589_nm_by_polarisation": {"along a": 4.24, "along b": 4.83, "along c": 4.91}, "birefringence_at_long_wavelengths": 0.216, "birefringence_at_589_nm": 0.67, "abbe_number": null, "onset_of_direct_absorption_at_1_per_μm_eV": 1.25, "onset_above_band_gap_eV": 0.35, "onset_of_direct_absorption_at_10_per_μm_eV": 1.54, "direct_absorption_at_589_nm_per_μm": 27, "efficiency_of_an_ideal_solar_cell_0.5_μm_thick_by_direct_absorption_percent": 23.2}, "structure": {"cell": {"a": 4.321, "b": 11.786, "c": 7.905}, "sites": [["Sr", "2a", 0, 0.1264, 0], ["Sn", "2a", 0, 0.1799, 0.4544], ["Sn", "2b", 0.5, 0.4918, 0.4885], ["Te", "2a", 0, 0.3723, 0.6864], ["Te", "2b", 0.5, 0.0628, 0.6878], ["Te", "2b", 0.5, 0.2944, 0.2055]], "relaxed_in": "r²SCAN+rVV10", "starting_structure": "a calculated one from the Alexandria database"}, "ground_state": {"method": "r²SCAN+rVV10", "program": "dft", "energy_above_hull_meV_per_atom": 83, "magnetic_order": "none"}, "notes_on_the_results": {"notes": ["Every transition is moved up by 0.20 eV, which makes the least direct gap 0.91 eV, as in HSE06. That is also its band gap, to within 0.02 eV.", "The transition across r²SCAN+rVV10's least direct gap, at the zone-boundary point k = (0.5, 0, 0), is weak: its Kane energy 2|p|²/m is 0.08 eV, as a mean over polarisations (0.24 along a, 0.00 along b and 0.00 along c). The first transition at that point whose mean Kane energy is 1 eV or more lies 1.01 eV higher.", "Direct absorption that is under 1 per μm, but can still matter in a thick piece, begins at the least direct gap of 0.91 eV.", "Some polarisation reaches 1 per μm at 1.07 eV, and at 1.33 eV all of them do, a spread of 0.26 eV. By axis, it is first reached at 1.33 eV along a, 1.29 eV along b and 1.07 eV along c.", "Up to 8 eV, the mean ε₂, smoothed by 0.1 eV, has a peak of 21 at 3.3 eV.", "Light of 589 nm lies above the direct gap, so the index there is the real part of a complex one, which we haven't tested and which can change fast with the wavelength. The mean index rises by 0.0133 from 656 to 486 nm, for an Abbe number of 275.8, which doesn't count, since the crystal absorbs at or near those wavelengths.", "Sunlight (AM1.5G) offers 52.1 mA/cm² above the band gap of 0.90 eV, of which a film 500 nm thick on a mirror, with no reflection at its front, absorbs 41.6. With only the radiative loss of a perfect absorber with that gap, a film's efficiency would be 23.2%.", "Spin–orbit coupling, which is left out, narrows the least direct gap by 0.05 eV, and may move the onsets by as much.", "The onsets share the error of HSE06's gap. In our tests on 27 semiconductors to which it gave under 1 eV, HSE06 missed the measured gap by 0.2 eV on average.", "The remaining notes are on the crystal's structure and ground state.", "Another structure of this formula, one from Alexandria in space group Immm, lies 42 meV per atom below the crystal."]}, "run_times": {"this_property": ["HSE06 single point with band energies (12 atoms, 48 k-points, bands at 4 k-points): 73 s on 32 vCPUs (Intel Xeon).", "r²SCAN+rVV10 single point with independent-particle optics (12 atoms, 96 k-points, 166 bands, k·p interpolation between the k-points): 4.2 min on 4 vCPUs (Intel Xeon).", "r²SCAN+rVV10 single point with independent-particle optics (12 atoms, 96 k-points, 1 k-point for the optics, 31 empty bands): 2.0 min on 4 vCPUs (Intel Xeon).", "Together these used 64 vCPU-minutes."]}}